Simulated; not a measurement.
{"formula": "Sr3Zn2Al2", "space_group": "Pbcm", "property": "orbital make-up of the electronic states", "method": {"name": "r²SCAN, with Löwdin's projections of the states", "program": "our DFT code", "known_error": "In our tests on 61 crystals, our DFT code and VASP agreed within 0.05 eV on a centre and 1 point on a share nine times in ten, but another choice of orbitals often changes a share by 10 to 60% of itself, and typically moves a centre by 0.1 eV, or by 0.3 for an early metal's d and 0.7 for a metal's p."}, "notes": ["Our DFT code projects the states on free atoms' orbitals, made orthogonal by Löwdin's method, and our own script averages over energy, so counts and shares are approximate.", "A shell's centre is the mean energy of the middle 80% of its filled states, over all its element's atoms, and its marks are the means around their 10% and 90% points. Its count includes its share of the bonds, so a formally empty shell has one too.", "In our tests against measurement (in arXiv:1505.05245 and arXiv:2007.11150), r²SCAN put the d states of Zn and Cd 1.6 to 3.2 eV too high.", "Energies are from the Fermi level, and states are counted down to −17 eV. A shell may have gaps between its marks, so its centre is a mean and needn't be a level. Weight in a distant band can pull a mark far out, and the centre too.", "Densities of states are of both spins, and are converged to about 5%, except beside narrow peaks and in dips. Those at the Fermi level are averaged over about 0.1 eV, so beside a steep edge they take in its tail.", "The rest of the states lies in shells that aren't named, such as most elements' outer s, or in no orbital, as between the atoms. Most metals' empty p shells aren't projected on, so their neighbours' counts and shares take in part of that weight.", "The empty d shell of Sr is projected on for the shares, and not for the counts.", "The d shell of Sr is wide enough to take in part of the neighbours' states, so its weight at the Fermi level can be too high."], "structure": {"cell": {"a": 6.245, "b": 8.701, "c": 14.508}, "sites": [["Sr", "4d", 0.1549, 0.2406, 0.25], ["Sr", "8e", 0.371, 0.6136, 0.6023], ["Zn", "8e", 0.1196, 0.5333, 0.09], ["Al", "4c", 0.1144, 0.25, 0], ["Al", "4d", 0.3231, 0.5913, 0.25]], "relaxed_in": "r²SCAN", "starting_structure": "a calculated one from the Alexandria database"}, "values": {"filled_shells": {"Zn 3d": {"electrons_per_atom": 10.0, "centre_eV": -7.4, "lower_mark_eV": -7.6, "upper_mark_eV": -7.3}, "Al 3p": {"electrons_per_atom": 3.5, "centre_eV": -1.5, "lower_mark_eV": -4.2, "upper_mark_eV": -0.3}}, "states_at_the_fermi_level_per_eV_per_atom": 0.37, "mean_states_per_eV_per_atom_in_ranges_from_the_fermi_level": {"−1.5 to 0 eV": 0.58, "−0.3 to 0 eV": 0.59, "0 to 0.3 eV": 0.67, "0 to 1.5 eV": 0.62}, "shares_at_the_fermi_level_percent": {"Sr 4d": 44, "Al 3p": 35, "the rest": 21}, "states_at_the_fermi_level_per_eV_per_atom_of_its_element": {"Sr 4d": 0.38, "Zn 3d": 0.006, "Al 3p": 0.45}}, "ground_state": {"method": "r²SCAN", "program": "our DFT code", "energy_above_hull_meV_per_atom": 43, "magnetic_order": "none"}, "notes_on_the_results": {"notes": ["Within 1.5 eV of the Fermi level the density of states, per eV and atom and averaged over about 0.1 eV, is highest (0.79) at +0.20 eV. Within 1.5 eV of the Fermi level it is lowest (0.33) at the lower end of that range."]}, "run_times": {"this_property": ["Our DFT code, r²SCAN single point with density of states, 2 runs (28 atoms, 72 k-points, 440-point k-mesh for the density of states): 69 s to 2.8 min each on 16 vCPUs.", "Of these, the runs added for the analysis of the shells (methods run: r²SCAN) used 45 vCPU-minutes.", "Of these, the runs added for the analysis of the Fermi level (methods run: r²SCAN) used 18 vCPU-minutes.", "A calculation may also rest on runs that weren't added for it."]}}